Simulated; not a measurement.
{"formula": "Na3La2PuTe6", "space_group": "C2/m", "property": "band gap", "method": {"name": "HSE06, without phonons or spin–orbit coupling", "program": "dft", "known_error": "We have no test on such magnets, and in our tests on four magnetic dioxides of actinides HSE06 missed the measured gap by 0.3 eV on average."}, "notes": ["Whether the gap is direct is judged in the zone of the magnetic cell, which is twice as large as the crystal's primitive cell and folds its bands.", "Spin–orbit coupling, which is left out, splits a partly filled f shell, and may change this gap markedly.", "The remaining notes are on the crystal's structure and ground state.", "A partly filled 5f shell has several states in r²SCAN, and a calculation can end in one that is up to 0.1 eV per atom above the lowest, with another gap and another ranking of the magnetic orders.", "r²SCAN+rVV10 can choose the wrong magnetic order, or give one to a crystal that really has none."], "caution": "The crystal's structure or ground state is in some doubt; see the notes after the results.", "structure": {"cell": {"a": 7.954, "b": 13.732, "c": 7.835, "beta": 109.69}, "sites": [["Na", "2a", 0, 0, 0], ["Na", "4g", 0, 0.332, 0], ["La", "4h", 0, 0.1665, 0.5], ["Pu", "2d", 0, 0.5, 0.5], ["Te", "4i", 0.2535, 0, 0.7435], ["Te", "8j", 0.2448, 0.3364, 0.7439]], "relaxed_in": "r²SCAN+rVV10", "starting_structure": "a calculated one from the Alexandria database"}, "values": {"band_gap_eV": 1.95, "gap_type": "indirect", "least_direct_gap_eV": 2.12, "band_gap_with_spin_orbit_eV": null}, "ground_state": {"method": "r²SCAN+rVV10", "program": "dft", "energy_above_hull_meV_per_atom": 0, "band_gap_eV": 0.96, "band_gap_with_spin_orbit_eV": 0.79, "magnetic_order": "antiferromagnetic", "kind_of_order_is_decided_in_this_method": false}, "notes_on_the_results": {"notes": ["HSE06 with spin–orbit coupling isn't set up here for magnets. The change that the coupling makes in r²SCAN+rVV10 would leave a gap of 1.79 eV, but what it does to this partly filled shell there needn't hold in HSE06.", "The remaining notes are on the crystal's structure and ground state.", "The ground state's moments on plutonium are the spins alone, without the orbital moments that spin–orbit coupling brings. The real moments on plutonium, and their order, may be quite different, or they may vanish.", "The magnetic order is undecided, since the lowest states are too close to rank with confidence.", "The gap depends on the order: in r²SCAN+rVV10 and on the same k-points, another state, with a net moment of 5.0 μB per formula unit, has a gap that is 0.13 eV narrower.", "The ground state's band edges weren't searched for again with spin–orbit coupling, so its gap with that may be too wide."]}, "run_times": {"this_property": ["HSE06 single point with band energies, 2 runs (24 atoms, 12 k-points, bands at 4 k-points, spin-polarised): 26 to 29 min each on 32 vCPUs (Intel Xeon).", "PBEsol+U single point, 2 runs (24 atoms, 4 k-points, spin-polarised): 37 s to 7.8 min each on 4 vCPUs (Intel Xeon).", "PBEsol+U search for the lowest filling of the orbitals (24 atoms, 4 k-points, spin-polarised, light settings): 7.7 min on 4 vCPUs (Intel Xeon).", "Together these used 30 vCPU-hours."]}}